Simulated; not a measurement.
{"formula": "C12H28N2O4Pd", "space_group": "P-1", "property": "electric field gradients and quadrupole couplings", "method": {"name": "r²SCAN+rVV10", "program": "dft", "known_error": "In our tests on 74 crystals, 83 quadrupole couplings of various elements lay typically 10% from the measured ones, and within 25% four times in five, though small ones can be far off."}, "notes": ["The gradients are for atoms at rest. Vzz is the tensor's principal value of largest size. A coupling is the size of eQVzz/h, for the isotope's tabulated quadrupole moment Q (Stone, IAEA, INDC(NDS)-0833, 2021). A site's number counts its element's sites in the structure's order.", "Our tests had no ²H, and no ¹⁴N in a molecule. Where water or a CH₃, NH₃ or NH₄ group turns, a measured coupling is an average, and can be far smaller.", "The remaining notes are on the crystal's structure and ground state.", "In a crystal of molecules, the gap in r²SCAN+rVV10 was typically 35 to 45% narrower than by G₀W₀ in our tests."], "caution": "Some of these results are doubtful; see the notes after them.", "values": {"sites": {"N": {"Vzz_1e21_V_per_m2": -4.39, "asymmetry": 0.64, "Vzz_axis": "along b", "isotope": "14N", "quadrupole_coupling_size_MHz": 2.17, "highest_NQR_line_MHz": 1.98}, "H1": {"Vzz_1e21_V_per_m2": 2.63, "asymmetry": 0.06, "isotope": "2H", "quadrupole_coupling_size_MHz": 0.182, "highest_NQR_line_MHz": 0.139}, "H2": {"Vzz_1e21_V_per_m2": 2.71, "asymmetry": 0.05, "isotope": "2H", "quadrupole_coupling_size_MHz": 0.187, "highest_NQR_line_MHz": 0.143}, "H3": {"Vzz_1e21_V_per_m2": 2.68, "asymmetry": 0.13, "isotope": "2H", "quadrupole_coupling_size_MHz": 0.185, "highest_NQR_line_MHz": 0.145}, "H4": {"Vzz_1e21_V_per_m2": 2.74, "asymmetry": 0.02, "isotope": "2H", "quadrupole_coupling_size_MHz": 0.19, "highest_NQR_line_MHz": 0.143}, "H5": {"Vzz_1e21_V_per_m2": 2.85, "asymmetry": 0.02, "isotope": "2H", "quadrupole_coupling_size_MHz": 0.197, "highest_NQR_line_MHz": 0.149}, "H6": {"Vzz_1e21_V_per_m2": 2.63, "asymmetry": 0.06, "isotope": "2H", "quadrupole_coupling_size_MHz": 0.182, "highest_NQR_line_MHz": 0.139}, "H7": {"Vzz_1e21_V_per_m2": 2.81, "asymmetry": 0.02, "isotope": "2H", "quadrupole_coupling_size_MHz": 0.194, "highest_NQR_line_MHz": 0.147}, "H8": {"Vzz_1e21_V_per_m2": 2.78, "asymmetry": 0.03, "isotope": "2H", "quadrupole_coupling_size_MHz": 0.192, "highest_NQR_line_MHz": 0.145}, "H9": {"Vzz_1e21_V_per_m2": 2.82, "asymmetry": 0.02, "isotope": "2H", "quadrupole_coupling_size_MHz": 0.195, "highest_NQR_line_MHz": 0.147}, "H10": {"Vzz_1e21_V_per_m2": 2.8, "asymmetry": 0.03, "isotope": "2H", "quadrupole_coupling_size_MHz": 0.194, "highest_NQR_line_MHz": 0.147}, "H11": {"Vzz_1e21_V_per_m2": 2.7, "asymmetry": 0.05, "isotope": "2H", "quadrupole_coupling_size_MHz": 0.186, "highest_NQR_line_MHz": 0.142}, "H12": {"Vzz_1e21_V_per_m2": 2.8, "asymmetry": 0.02, "isotope": "2H", "quadrupole_coupling_size_MHz": 0.194, "highest_NQR_line_MHz": 0.146}, "H13": {"Vzz_1e21_V_per_m2": 2.83, "asymmetry": 0.03, "isotope": "2H", "quadrupole_coupling_size_MHz": 0.196, "highest_NQR_line_MHz": 0.148}, "H14": {"Vzz_1e21_V_per_m2": 2.8, "asymmetry": 0.03, "isotope": "2H", "quadrupole_coupling_size_MHz": 0.193, "highest_NQR_line_MHz": 0.147}, "Pd": {"Vzz_1e21_V_per_m2": null}, "C1": {"Vzz_1e21_V_per_m2": 2.8, "asymmetry": 0.3}, "C2": {"Vzz_1e21_V_per_m2": 3.7, "asymmetry": 0.53}, "C3": {"Vzz_1e21_V_per_m2": 0.51, "asymmetry": 0.35}, "C4": {"Vzz_1e21_V_per_m2": 0.7, "asymmetry": 0.41}, "C5": {"Vzz_1e21_V_per_m2": 2.87, "asymmetry": 0.31}, "C6": {"Vzz_1e21_V_per_m2": 0.61, "asymmetry": 0.31}, "O1": {"Vzz_1e21_V_per_m2": -13.6, "asymmetry": 0.33, "isotope": "17O", "quadrupole_coupling_size_MHz": 8.41, "highest_NQR_line_MHz": 2.47}, "O2": {"Vzz_1e21_V_per_m2": 11.1, "asymmetry": 0.54, "isotope": "17O", "quadrupole_coupling_size_MHz": 6.87, "highest_NQR_line_MHz": 1.96}}}, "structure": {"cell": {"a": 6.75, "b": 7.956, "c": 8.272, "alpha": 65.97, "beta": 84.53, "gamma": 80.13}, "sites": [["N", "2i", 0.0754, 0.2669, 0.8866], ["H", "2i", 0.036, 0.5173, 0.6661], ["H", "2i", 0.0513, 0.3145, 0.6223], ["H", "2i", 0.0107, 0.3225, 0.9754], ["H", "2i", 0.1449, 0.8676, 0.4684], ["H", "2i", 0.2974, 0.0184, 0.4884], ["H", "2i", 0.3268, 0.4055, 0.8071], ["H", "2i", 0.2894, 0.7364, 0.2391], ["H", "2i", 0.3034, 0.543, 0.1826], ["H", "2i", 0.3014, 0.51, 0.4081], ["H", "2i", 0.3141, 0.2699, 0.1349], ["H", "2i", 0.3609, 0.1802, 0.804], ["H", "2i", 0.3415, 0.0429, 0.1398], ["H", "2i", 0.3859, 0.775, 0.5574], ["H", "2i", 0.5413, 0.1761, 0.0568], ["Pd", "1a", 0, 0, 0], ["C", "2i", 0.0125, 0.6196, 0.2879], ["C", "2i", 0.1641, 0.8393, 0.7345], ["C", "2i", 0.2399, 0.6011, 0.2786], ["C", "2i", 0.2552, 0.8795, 0.5505], ["C", "2i", 0.2953, 0.2627, 0.8792], ["C", "2i", 0.3782, 0.1831, 0.0635], ["O", "2i", 0.1378, 0.6784, 0.8329], ["O", "2i", 0.1191, 0.9838, 0.772]], "relaxed_in": "r²SCAN+rVV10", "starting_structure": "a measured one from the Crystallography Open Database"}, "ground_state": {"method": "r²SCAN+rVV10", "program": "dft", "energy_above_hull_meV_per_atom": 95, "magnetic_order": "none"}, "notes_on_the_results": {"notes": ["In 10²¹ V/m², Vzz comes out as −9.04 (asymmetry 0.83) at Pd. That isn't given as a value, since it's what is left of large parts that cancel, on which our codes have disagreed.", "By Löwdin's projections, N's p orbital along the axis of Vzz holds 1.51 electrons, and the two across it 1.24 each on average. These counts move charge from anions to cations, so they compare only between sites with like neighbours, and to about 0.03 electron. In our tests such counts followed large changes of a gradient, but not always those of about 10%.", "Where the asymmetry is near 1, Vzz's sign and axis say little.", "The remaining notes are on the crystal's structure and ground state.", "Its volume ends 10% smaller than in the measured structure from which it began. The calculation leaves out thermal and zero-point expansion."]}, "run_times": {"this_property": ["r²SCAN+rVV10 single point with electric field gradients (47 atoms, 120 k-points): 19 s on 16 vCPUs (AMD EPYC).", "r²SCAN+rVV10 single point (47 atoms, 120 k-points): 32 s on 16 vCPUs (AMD EPYC).", "Together these used 14 vCPU-minutes."]}}